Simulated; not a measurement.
{"formula": "Ca6In2O", "space_group": "Fm-3m", "property": "barrier to an atom's migration", "of": {"atom": "Ca", "mechanism": "vacancy", "path": "the easiest"}, "method": {"name": "r²SCAN in a supercell, on paths from nudged elastic bands in the learned potential PET-OMat", "program": "The DFT code, with UPET 0.3.1 and ASE 3.30 for the paths", "known_error": "For vacancies in eight pure metals in our tests, plain r²SCAN missed measured barriers by 0.12 eV on average."}, "notes": ["The barrier is the least energy, above the lowest form of one isolated vacancy, at which the hops that were found join into an endless path. The energy to make the vacancy, its binding to other defects, and zero-point motion are left out.", "The supercell has 72 atoms and repeats every 14.1 Å, with the crystal's lattice held. The vacancy is neutral, since the crystal is a metal.", "The potential's own figures and the size corrections come from structures that the learned potential PET-OMat relaxed and DFT didn't. The potential was trained on PBE.", "Only hops between Ca's own sites were tried, though in an alloy a path through another element's may be lower.", "Each energy has its own size correction, for the strain between the defect and its periodic copies, which the potential finds in a cell of 288 atoms.", "The search follows a limited number of forms and hops, and can miss a lower path.", "Fixed settings of the search for hops, unless a run says otherwise: BFGS relaxes the defect's forms to 0.015 eV/Å or for 150 steps, whichever comes first. Each hop is first relaxed halfway along, in up to 5 of the roomiest ways past the atoms in between. Only hops that may bear on a barrier, and a few more, get a band, by one of those ways. Another way gets one only if its middle lies below that band's top, so a lower way can be missed. A band starts with 5 to 9 images between its ends, and has springs of 1 eV/Å² and the improved tangent. FIRE moves it to 0.3 eV/Å or for 25 steps, and then, with its top image climbing and looser limits for the others, to 0.04 eV/Å or for 80 steps. A band that passes a resting place is split there. A top image that hasn't settled is then moved on its own, by BFGS. A hop is given up if its ends relax to other places, if over 0.12 eV/Å is left on its top image, or if an atom jumps over 2.2 Å between images. In a larger cell BFGS relaxes each form and saddle to 0.01 eV/Å or for 110 steps, with a saddle kept from moving along its unstable mode, or along its band if none is found. It counts as lost there if its fastest atom's distance to one of its 4 nearest neighbours changes by over 0.3 Å. Any band still running 120 minutes into the search is stopped, and so is any relaxation at 180 minutes.", "Fixed settings of the denser bands in PET-OMat: up to 12 hops that still have no saddle, and may decide the easiest path or the barrier that was asked for, get such bands from two starts, and keep the lower. Those have 7 to 35 images between their ends, whatever number the run has set, and springs of 5 eV/Å². FIRE moves them whole for up to 250 steps, and only then do their top images climb, by BFGS. They are given up 220 minutes into the search, and in this potential the search's other two limits on time are 180 minutes longer than usual.", "Fixed settings of DFT's correction of a hop: it takes up to 10 quasi-Newton steps, which start from the potential's force constants and move no atom over 0.2 Å. They end once the next is predicted to change the energy by under 0.02 eV, or 0.06 after the last that is allowed, and that change is added. A saddle whose first forces reach 0.15 eV/Å (rms) is also tested by a step off it, if any step is left.", "The remaining notes are on the crystal's structure and ground state.", "r²SCAN can give a metal moments that are too large, or that the real one lacks, and can choose the wrong order."], "caution": "Some of these results are doubtful; see the notes after them.", "structure": {"cell": {"a": 9.946}, "sites": [["Ca", "24e", 0.2406, 0, 0], ["In", "8c", 0.25, 0.25, 0.25], ["O", "4a", 0, 0, 0]], "relaxed_in": "r²SCAN", "starting_structure": "a calculated one from the Alexandria database"}, "values": {"barrier_eV": 0.43, "path_crosses_the_crystal": "in all three directions", "hops_calculated_in_DFT": [{"between": "two Ca sites", "length_Å": 3.38, "direction": "along ⟨110⟩", "saddle_above_the_lowest_form_eV": 0.29}, {"between": "two Ca sites", "length_Å": 3.65, "direction": "along ⟨110⟩", "saddle_above_the_lowest_form_eV": 0.43}], "neighbours_of_the_moving_atom": {"at_the_limiting_saddle": "2 In at 3.13 Å and 2 O at 3.90 Å", "nearest_other_atom_there": "Ca at 3.46 Å", "nearest_In_there_had_they_not_moved": "2.90 Å", "nearest_In_when_it_is_on_its_lattice_site": "4 at 3.52 Å"}, "size_correction_in_the_barrier_eV": 0.08, "by_the_learned_potential_alone": {"barrier_eV": 0.41, "energies_along_the_limiting_hop_without_size_correction_eV": [0.0, 0.07, 0.21, 0.3, 0.33, 0.31, 0.23, 0.09, 0.0], "limiting_hop_bows_by_Å": 0.0}}, "ground_state": {"method": "r²SCAN", "program": "dft", "energy_above_hull_meV_per_atom": 46, "magnetic_order": "ferromagnetic", "kind_of_order_is_decided_in_this_method": false}, "notes_on_the_results": {"notes": ["The supercell's net moment is 15.1 μB with the vacancy at rest, and 15.0 at the saddle. Each was started from one pattern of spins, and other states of the spins or orbitals, which weren't searched, could shift the barrier.", "On the potential's vacancy and saddle, r²SCAN found forces of 0.06 eV/Å (rms). Relaxing them in r²SCAN moved atoms by up to 0.05 Å. That took 1 step for the vacancy and 1 step for the saddle.", "Of 5 candidate hops, the potential has a finished band for 3. Those with no finished band include one of 4.98 Å along ⟨100⟩, whose roughly relaxed middle lies at 1.40 eV.", "To the potential this lattice is squeezed, with a mean pressure of 0.8 GPa, which can shift its own values. PET-OMat takes no spins as input, and learned mostly from parallel ones.", "In the supercell the potential has 0.33 eV for the saddle that limits its own easiest path, and on the same structures, with no atom moved, a second potential, MACE-MPA-0, has 0.47 eV."]}, "run_times": {"this_property": ["The learned potential PET-OMat, relaxations and nudged elastic bands for a vacancy's hops, then single points of the smaller cell in MACE-MPA-0 (71 atoms, at least 3 paths, minima and saddles relaxed again with 287 atoms): 5.3 min on 16 vCPUs (AMD EPYC).", "The learned potential PET-OMat, finite-difference Hessian to precondition DFT's steps, 3 runs (71 atoms): 35 to 40 s each on 4 vCPUs (Intel Xeon), summing to 1.9 min.", "r²SCAN single point, 6 runs (71 atoms, 3×3×3 k-mesh, spin-polarised): 1.9 to 14 min each on 16 vCPUs, summing to 36 min.", "Together these used 11 vCPU-hours."]}}